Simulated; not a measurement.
{"formula": "MnTa2O6", "space_group": "P-31m", "property": "effective masses", "method": {"name": "r²SCAN+U without spin–orbit coupling or phonons, as the bare bands' conductivity masses, averaged over each edge's carriers at 300 K", "program": "The DFT code and BoltzTraP2 26.3.1"}, "notes": ["A carrier's mass is the harmonic mean over directions.", "The distance to the next band is the least at one k-point, among the states within 0.1 eV of the edge.", "The moments are held in their order, which a real crystal may have lost at 300 K. Another order, even of nearly the same energy, can halve or double a heavy mass.", "These masses can depend strongly on the U, and with the same U two codes differed by a quarter in one of our tests. Real carriers in such a crystal may hop as small polarons, which are left out.", "The remaining notes are on the crystal's structure and ground state.", "In our tests on oxides of divalent Mn or Ni, the gap in r²SCAN with a U was mostly too narrow, by up to 1.8 eV.", "r²SCAN+U can choose the wrong magnetic order, or give one to a crystal that really has none."], "caution": "Some of these results are doubtful; see the notes after them.", "structure": {"cell": {"a": 5.224, "c": 4.606}, "sites": [["Mn", "1a", 0, 0, 0], ["Ta", "2d", "1/3", "2/3", 0.5], ["O", "6k", 0.3571, 0, 0.2702]], "relaxed_in": "r²SCAN+U (U = 1.7 eV on Mn)", "starting_structure": "a calculated one from the Alexandria database"}, "values": {"electron_mass_mₑ": 1.4, "electron_masses_by_direction_mₑ": {"in the ab plane": 1.1, "along c": 2.5}, "electron_density_of_states_mass_mₑ": 3.0, "effective_density_of_conduction_states_at_300_K_per_cm3": 1.3e+20, "distance_to_the_next_conduction_band_of_its_spin_eV": 0.14, "hole_mass_mₑ": 3.6, "hole_masses_by_direction_mₑ": {"in the ab plane": 2.9, "along c": 6.6}, "hole_density_of_states_mass_mₑ": 9.3, "effective_density_of_valence_states_at_300_K_per_cm3": 7.2e+20, "distance_to_the_next_valence_band_of_its_spin_eV": 0.02}, "ground_state": {"method": "r²SCAN+U", "program": "dft", "energy_above_hull_meV_per_atom": 63, "magnetic_order": "antiferromagnetic"}, "notes_on_the_results": {"notes": ["The magnetic cell is twice as large as the crystal's primitive cell. That folds the bands, so the next band can be the same one, brought from another wavevector.", "The remaining notes are on the crystal's structure and ground state.", "The crystal lies 63 meV per atom above another structure of this formula, a measured one (COD 8103683) in space group Pbcn."], "on_the_method": {"known_error": "We have no test on magnets or on bands as narrow as its holes', whose masses depend strongly on the functional and the U, and whose real carriers often hop as small polarons."}}, "run_times": {"this_property": ["r²SCAN+U single point with band energies, 5 runs (18 atoms, 196 k-points, spin-polarised): from 15 s (bands at 40 k-points) to 49 s (bands at 320 k-points) on 16 vCPUs (Intel Xeon), summing to 2.6 min.", "BoltzTraP2, band interpolation and Boltzmann transport (18 atoms, 12 bands, 248 irreducible k-points): 6 s on 4 vCPUs (AMD EPYC).", "Together these used 43 vCPU-minutes."]}}